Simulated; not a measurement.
{"formula": "PrAlH6", "space_group": "R-3m", "property": "band gap under pressure", "method": {"name": "r²SCAN, from cells of slightly less and more volume with the shape and atoms relaxed, at 0 K", "program": "our DFT code", "known_error": "In our tests of r²SCAN on nine mostly stiff crystals without moments, the gap's dE/d ln V was on average 1.0 eV from the measured one and its dE/dP 7 meV per GPa, though a soft crystal's error per GPa can be many times that; none of those tests used our PAW files with 4f in the core."}, "notes": ["With 4f held in the core, the band edges are those of the other electrons, and the real crystal may have a 4f level between them.", "The remaining notes are on the crystal's structure and ground state.", "Pr is calculated as trivalent, with its 4f electrons held in the core, so their moment and levels are left out. Its PAW file is pslibrary's, regenerated with an added f projector that was set by agreement with VASP.", "The gap in r²SCAN is usually too narrow, but the 4f levels that are left out, above all Pr's and Tb's, can really lie inside a wide gap, and make the real one narrower still."], "caution": "Some of these results are doubtful; see the notes after them.", "structure": {"cell": {"a": 6.474, "c": 6.234}, "sites": [["Pr", "3a", 0, 0, 0], ["Al", "3b", 0, 0, 0.5], ["H", "18h", 0.1186, 0.8814, 0.6747]], "relaxed_in": "r²SCAN", "starting_structure": "a calculated one from the Materials Project"}, "values": {"gap_slope_with_pressure_meV_per_GPa": 19.1, "gap_slope_with_log_volume_eV": -1.36, "least_direct_gap_slope_with_log_volume_eV": -0.55, "hydrostatic_bulk_modulus_GPa": 71.0}, "ground_state": {"method": "r²SCAN", "program": "our DFT code", "energy_above_hull_meV_per_atom": 0, "band_gap_eV": 2.5, "magnetic_order_without_4f_moments": "none"}, "notes_on_the_results": {"notes": ["With 2% less and more volume (steps of 0.02 in ln V), and the shape and atoms relaxed, the pressure changes by +1.48 and −1.36 GPa, which is a bulk modulus of 71.0 GPa. Each 1% of volume changes a by 0.39% and c by 0.23%.", "The r²SCAN gap changes by +27 meV when squeezed and by −28 meV when stretched, so dE/d ln V is −1.36 eV and dE/dP is 19.1 meV per GPa.", "The least direct gap changes by +10 meV when squeezed and by −12 meV when stretched, so its dE/d ln V is −0.55 eV and its dE/dP is 7.8 meV per GPa.", "A slope of under 1 eV in the volume is within the method's error, so even its sign is unsure."]}, "run_times": {"this_property": ["Our DFT code, r²SCAN relaxation in a fixed cell, 5 runs (8 atoms, 540 k-points): from 7 s (1 step) to 13 s (3 steps) on 4 vCPUs (AMD EPYC), summing to 49 s.", "Our DFT code, r²SCAN single point with band energies, 3 runs (8 atoms, 128 k-points): from 5 s (bands at 52 k-points) to 7 s (bands at 64 k-points) on 4 vCPUs (AMD EPYC), summing to 19 s.", "Together these used 4.5 vCPU-minutes."]}}